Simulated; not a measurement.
{"formula": "Tl2CdI2Cl2", "space_group": "I4/mmm", "property": "relaxed structure and formation energy", "method": {"name": "r²SCAN+rVV10", "program": "our DFT code"}, "notes": ["A learned potential took the relaxation's first steps, and DFT finished it. No distortion of lower symmetry was looked for, except any that an order of spins or orbitals brings, so the crystal may be unstable against one.", "The values with spin–orbit coupling rest on a further run, with no atom moved. All the others leave it out. In our tests on six compounds, our DFT code and VASP differed by 0.01 eV per atom on average in the coupling's effect on the formation energy.", "The hull is built from a list of measured and predicted phases of these elements, in the same method. Most of those were relaxed by a learned potential and then loosely by DFT, which in a few left the potential's cell as it was.", "Without spin–orbit coupling, which lowers free atoms of Tl, Pb, Bi and Po, the cohesive energy is too high.", "The formation energy is relative to hcp Tl, hcp Cd, solid I₂ and Cl₂ molecules.", "Our list of phases has no other structure of this formula, so none was compared.", "Without spin–orbit coupling, the gap in r²SCAN+rVV10 of a halide of Tl or Pb is typically about 10% too narrow.", "With spin–orbit coupling a gap in r²SCAN+rVV10 is usually too narrow, so it needn't be nearer the real one than the gap without."], "structure": {"cell": {"a": 5.161, "c": 17.365}, "sites": [["Tl", "4e", 0, 0, 0.3692], ["Cd", "2a", 0, 0, 0], ["I", "4e", 0, 0, 0.17], ["Cl", "4c", 0, 0.5, 0]], "relaxed_in": "r²SCAN+rVV10", "before_relaxation": {"source": "a calculated one from the Alexandria database", "space_group": "I4/mmm", "cell": {"a": 5.274, "c": 17.762}, "sites": [["Tl", "4e", 0, 0, 0.3673], ["Cd", "2a", 0, 0, 0], ["I", "4e", 0, 0, 0.1675], ["Cl", "4c", 0, 0.5, 0]]}}, "values": {"formation_energy_eV_per_atom": -1.028, "energy_above_hull_meV_per_atom": 15, "cohesive_energy_eV_per_atom": 2.68, "band_gap_eV": 2.47, "gap_is_direct": false, "least_direct_gap_eV": 2.84, "density_g_per_cm3": 6.07, "volume_Å3_per_atom": 33.04, "magnetic_order": "none", "formation_energy_with_spin_orbit_eV_per_atom": -0.971, "band_gap_with_spin_orbit_eV": 2.27, "least_direct_gap_with_spin_orbit_eV": 2.5, "dimensions_of_bonding": 3, "is_polar": false, "nearest_neighbours_Å": {"Cd–Cl": 2.58, "Cd–I": 2.95, "Tl–Cl": 3.44}, "neighbours": {"Tl": "4 Cl at 3.44 Å and 5 I (1 at 3.46 and 4 at 3.71 Å)", "Cd": "4 Cl at 2.58 Å and 2 I at 2.95 Å [CdCl₄I₂ octahedron]", "I": "1 Cd at 2.95 Å and 5 Tl (1 at 3.46 and 4 at 3.71 Å)", "Cl": "2 Cd at 2.58 Å (180° apart) and 4 Tl at 3.44 Å"}, "lowest_mixture_of_other_formulas": [{"formula": "Tl4CdI6", "space_group": "P4/mnc", "share_of_atoms": 0.524, "formation_energy_eV_per_atom": -0.736, "structure_is_from": "the Materials Project"}, {"formula": "TlCdCl3", "space_group": "Pnma", "share_of_atoms": 0.476, "formation_energy_eV_per_atom": -1.38, "structure_is_from": "the Materials Project"}], "energy_above_that_mixture_meV_per_atom": 15}, "notes_on_the_results": {"notes": ["Through its 5 I and 4 Cl, Tl shares faces with 5 Tl and 4 Cd, edges with 4 Tl, and corners with 8 Tl and 1 Cd. Through its 2 I and 4 Cl, Cd shares faces with 8 Tl, and corners with 2 Tl and 4 Cd (Cd–Cl–Cd 180°).", "No moments survive from a start with parallel spins.", "The band gap is indirect, from a point near k = (0.44, 0, 0) to Γ. The least direct gap lies at Γ. Here k is in the reciprocal axes of the conventional cell."], "on_the_method": {"known_error": "On compounds with a large volume per atom in our tests, it missed measured formation enthalpies by 0.06 eV per atom and volumes by 1.7% on average. Its competing phases and elements may have used any of our builds. Put on one zero, their energies agreed within 0.13 meV per atom in nine of ten, but about one magnetic run in fifty ended in another state."}}, "run_times": {"relaxation_and_ground_state": ["The learned potential PET-MAD, first guess at the structure, which DFT may not use (7 atoms): 9 s on 4 vCPUs (AMD EPYC).", "Our DFT code, r²SCAN+rVV10 single point, 2 runs (7 atoms): 5 s (32 k-points) and 8 s (36 k-points, spin-polarised) on 4 vCPUs (AMD EPYC).", "Our DFT code, r²SCAN+rVV10 relaxation, 2 runs (7 atoms): 9 s (36 k-points, 7 steps) and 37 s (147 k-points, 5 steps) on 4 vCPUs.", "Our DFT code, r²SCAN+rVV10 single point with band energies, 2 runs (7 atoms, 75 k-points): 7 s (bands at 17 k-points) and 10 s (bands at 50 k-points) on 4 vCPUs (AMD EPYC).", "Our DFT code, r²SCAN+rVV10+SOC single point with band energies (7 atoms, 32 k-points, bands at 9 k-points): 30 s on 4 vCPUs (Intel Xeon).", "Our DFT code, r²SCAN+rVV10+SOC single point with band energies (7 atoms, 32 k-points, with a search for the band edges over many further k-points): 11 s on 16 vCPUs (Intel Xeon).", "Together these used 11 vCPU-minutes."]}}